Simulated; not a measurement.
{"formula": "AuNp(PO4)2", "space_group": "P-1", "property": "magnetic ground state among collinear orders", "method": {"name": "r²SCAN", "program": "dft", "known_error": "On compounds of Ce, Yb and the actinides in our tests, it told rightly whether a magnet has a net moment or is an antiferromagnet in 29 of 41, and gave moments to 30 of 43 that have no magnetic order."}, "notes": ["The moments are spins alone, and a site's is that within a sphere whose radius is about 0.4 of its atom's shortest bond.", "A label such as O4 counts that element's sites, in the structure's order.", "The values with spin–orbit coupling rest on a further run, with no atom moved and the spins started along c. All the others leave it out. A small change in an actinide's spin doesn't show that the coupling matters little.", "A partly filled 5f shell has several states in r²SCAN, and a calculation can end in one that is up to 0.1 eV per atom above the lowest, with another gap and another ranking of the magnetic orders. An order of the 5f electrons can distort a crystal far more here than it really does: in our tests it strained a cubic one by 3.5%.", "The moments on neptunium are the spins alone, without the orbital moment, which opposes the spin and is usually as large or larger. The real moments on neptunium, and their order, may be quite different, or they may vanish.", "r²SCAN puts the filled 5f levels of neptunium too high and the empty ones too low, so the real gap may be much wider than r²SCAN's, as it was by 1.5 to 2 eV in our tests of three dioxides.", "The ground state's two gaps alone don't show whether spin–orbit coupling has inverted the bands.", "With spin–orbit coupling a gap in r²SCAN is usually too narrow, unless the bands are inverted, so it needn't be nearer the real one than the gap without."], "caution": "Some of these results are doubtful; see the notes after them.", "values": {"magnetic_order": "ferromagnetic", "kind_of_order_is_decided_in_this_method": false, "net_moment_μB_per_formula_unit": 2.0, "magnetisation_T": 0.11, "site_moments_μB": {"Np": 1.88, "O4": -0.04}, "with_spin_orbit": {"sizes_of_spin_moments_μB": {"Np": 1.74}, "net_spin_moment_μB_per_formula_unit": 1.88}, "without_it_on_the_same_k_points": {"sizes_of_spin_moments_μB": {"Np": 1.88}, "net_spin_moment_μB_per_formula_unit": 2.0}, "list_of_orders_from_another_structure_or_filling": [{"order": "spins opposed in half of the Np–Np pairs at 5.39 Å and none at 8.42 Å", "energy_meV_per_magnetic_atom": -21}, {"order": "spins opposed in half of the Np–Np pairs at 5.39 Å and all at 8.42 Å", "energy_meV_per_magnetic_atom": -21}, {"order": "parallel spins", "energy_meV_per_magnetic_atom": 0}, {"order": "spins opposed in none of the Np–Np pairs at 5.39 Å and all at 8.42 Å", "energy_meV_per_magnetic_atom": 0.2}, {"order": "spins opposed in all of the Np–Np pairs at 5.39 Å and none at 8.42 Å", "energy_meV_per_magnetic_atom": 6.4}]}, "structure": {"cell": {"a": 5.297, "b": 5.488, "c": 8.416, "alpha": 76.34, "beta": 77.21, "gamma": 62.29}, "sites": [["Au", "1a", 0, 0, 0], ["Np", "1b", 0, 0, 0.5], ["P", "2i", 0.3005, 0.2972, 0.7088], ["O", "2i", 0.1809, 0.205, 0.593], ["O", "2i", 0.1806, 0.2557, 0.8873], ["O", "2i", 0.2317, 0.6075, 0.6494], ["O", "2i", 0.367, 0.8717, 0.3158]], "relaxed_in": "r²SCAN", "starting_structure": "a calculated one from the Alexandria database"}, "ground_state": {"method": "r²SCAN", "program": "dft", "energy_above_hull_meV_per_atom": 84}, "notes_on_the_results": {"notes": ["By their coarse meshes of k-points, the list's energies can be several meV off.", "The runs in the list of orders had another structure, spin state or filling of the orbitals than the ground state, so their energies don't measure the coupling of its spins.", "The crystal's relaxation began in space group C2/m with 12 atoms in the primitive cell, and didn't keep that symmetry.", "The magnetic order is undecided, since an order that lay near or below parallel spins in rougher runs has no final run on this structure. The values are for the lowest that has one.", "This is the lowest state found from 14 collinear starts. The list's distances and energies, per Np, are from rougher runs with fewer k-points, on one structure from earlier in the search, far from the final one. With the two compared states relaxed and with the full k-points, the best other state lies 1.7 meV per Np higher. The list leaves out further states, from +6.4 up.", "Parallel spins gain 34 meV per Np by a distortion that changes the crystal's symmetry, to which an opposed order led. Much of that gain may come from another filling of the f orbitals, and not from the atoms' moves.", "Another order, which lay 0.2 meV per Np above parallel spins in the rougher runs, has no final run on this state's structure. So their lead may be smaller."]}}